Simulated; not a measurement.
{"material": "Pm-3m NiAl(110) on Cmcm ScSi(010)", "family": "joints between two conductors", "design": {"substrate": "ScSi", "film": "NiAl", "fit": 1}, "method": "One abrupt interface between two stoichiometric slabs in vacuum, at 0 K, with the film strained to the substrate. Indices are on the axes of each space group's standard setting. Each crystal was relaxed beforehand in r²SCAN+rVV10 in VASP. The learned potential PET-MAD ranked its faces and endings, and with D3 chose the arrangement, and but for magnetic metals and some other magnets set the film's thinning and inner displacements and each slab's far face, which DFT holds as they are. r²SCAN+rVV10 in our DFT code (PAW, 480 eV, dipole correction) relaxed up to 6 Å on each side of the interface, and the same atoms of each slab alone, for up to three pairs of endings. The values are those of the pair with the highest work of separation less the cost of its two cuts, which is the potential's less what the bare slabs gain in DFT.", "check_against_measurements": {"summary": "The works were compared with published values for 30 pairs. The 6 pairs of solid elements, whose values rest on estimated surface energies, were 0.27 J/m² off (root mean square), but the 24 of a metal on a carbide, nitride or boride, mostly measured as liquid drops and then raised by 28% (the median by which the solid metals' calculated surface energies exceed their liquids' measured surface tensions), were 1.3 J/m² too high on average, and their differences hardly beat predicting none (1.15 against 1.26 J/m²). The work functions of 41 faces, nearly all of elements, were 0.31 eV off, and 0.11 eV too low on average. Works between other compounds, and the distance, are unchecked. About a fifth of the library was added after this comparison: most of its magnets, ordered alloys and semimetals, every crystal of over 24 atoms, and those with Pr, Nd or a noble gas.", "properties": {"work of separation": {"bar": "missed, with an error in a change of 1.18 J/m², against a bar of 0.45 and 1.44 for predicting no change", "least_change_taken_as_resolved": "1.45 J/m²"}, "contact potential": {"bar": "missed, with an error in a change of 0.41 eV, against a bar of 0.30 and 0.82 for predicting no change", "least_change_taken_as_resolved": "0.45 eV"}}}, "warnings": ["Nothing tests how far the two crystals would react in time, or whether this interface could be grown. Other faces, endings or oxygen contents can give very different values."], "substrate": {"formula": "ScSi", "space_group": "Cmcm", "lattice_lengths_A": [3.986, 9.885, 3.663], "face": "(010)", "cells_in_the_ending": 1, "outer_planes_before_relaxing": "Sc, Si at 0.6 Å, Si at 2.2 Å, Sc at 2.8 Å", "on_the_relaxed_bare_face": "each element's outermost atom lies at a depth of 0.0 Å for Sc and 0.4 Å for Si", "bare_work_function_eV": 2.67}, "film": {"formula": "NiAl", "space_group": "Pm-3m", "lattice_lengths_A": [2.857, 2.857, 2.857], "face": "(110)", "cells_in_the_ending": 1, "outer_planes_before_relaxing": "NiAl, NiAl at 2.0 Å", "on_the_relaxed_bare_face": "each element's outermost atom lies at a depth of 0.0 Å for Al and 0.2 Å for Ni", "note": "The lattice lengths are the unstrained crystal's, and the bare levels the strained film's.", "bare_work_function_eV": 4.92}, "fit": "5 cells of NiAl(110) on 4 of ScSi(010), with [1-10] along [100], in 58.4 Å² and 108 atoms; the film is strained by +2.6% and −1.4% in the plane and −0.8% along its normal", "values": {"work_of_separation_J_per_m2": 2.43, "shortest_distance_across_A": 2.52, "contact_potential_eV": 2.25}, "standard_errors": {}, "definitions": {"work_of_separation_J_per_m2": "The energy to part the interface into two relaxed slabs, with the film still strained.", "shortest_distance_across_A": "The shortest distance between an atom of the substrate and one of the film.", "contact_potential_eV": "The film's work function less the substrate's, on the bare faces that join."}, "search": ["the learned potential PET-MAD, with D3's dispersion, relaxed 32 placings, and has a work of separation of 2.73 J/m² for this one", "ScSi ends, before relaxing and in one cell of its face, in Sc, Si at 0.6 Å, Si at 2.2 Å, Sc at 2.8 Å", "NiAl ends, before relaxing and in one cell of its face, in NiAl, NiAl at 2.0 Å"], "other_endings": [], "bonding": "shortest distance across 2.52 Å (Ni–Sc, the film's atom first); contacts within 1.17 times their covalent radii and 0.7 Å of both atoms' shortest: Ni–Sc 10.3 per nm² at 2.52–3.06 Å, Al–Sc 13.7 per nm² at 3.01–3.13 Å", "structure": {"cell_A": [[0.0, 3.986, 0.0], [-14.651, 0.0, 0.0], [0.0, 0.0, 38.4]], "symbols": "Sc Si Si Sc Sc Si Si Sc Sc Si Si Sc Sc Si Si Sc Sc Si Si Sc Sc Si Si Sc Sc Si Si Sc Sc Si Si Sc Sc Si Si Sc Sc Si Si Sc Sc Si Si Sc Sc Si Si Sc Ni Al Ni Al Ni Al Ni Al Ni Al Ni Al Ni Al Ni Al Ni Al Ni Al Ni Al Ni Al Ni Al Ni Al Ni Al Ni Al Ni Al Ni Al Ni Al Ni Al Ni Al Ni Al Ni Al Ni Al Ni Al Ni Al Ni Al Ni Al Ni Al Ni Al", "substrate_atoms": 48, "positions_from_the_learned_potential_A": [[-10.08, 0.0, 6.82], [-8.25, 2.0, 7.27], [-10.08, 1.99, 8.86], [-8.25, 0.0, 9.46], [-10.07, 1.99, 11.62], [-8.24, 0.0, 12.2], [-10.07, 0.0, 13.79], [-8.24, 1.99, 14.37], [-10.07, 0.0, 16.51], [-8.23, 1.99, 17.07], [-10.07, 1.99, 18.57], [-8.25, 0.0, 19.28], [-6.42, 0.0, 6.82], [-4.58, 2.0, 7.27], [-6.42, 1.99, 8.86], [-4.58, 0.0, 9.46], [-6.41, 1.99, 11.62], [-4.58, 0.0, 12.2], [-6.41, 0.0, 13.79], [-4.58, 1.99, 14.37], [-6.39, 0.0, 16.54], [-4.55, 1.99, 17.14], [-6.44, 1.99, 18.66], [-4.61, 0.0, 19.26], [-2.75, 0.0, 6.82], [-0.92, 2.0, 7.27], [-2.75, 1.99, 8.86], [-0.92, 0.0, 9.46], [-2.75, 1.99, 11.62], [-0.92, 0.0, 12.2], [-2.75, 0.0, 13.79], [-0.92, 1.99, 14.37], [-2.75, 0.0, 16.59], [-0.94, 1.99, 17.14], [-2.75, 1.99, 18.86], [-0.89, 3.99, 19.26], [-13.74, 0.0, 6.82], [-11.91, 2.0, 7.27], [-13.74, 1.99, 8.86], [-11.91, 0.0, 9.46], [-13.74, 1.99, 11.62], [-11.9, 0.0, 12.2], [-13.74, 0.0, 13.79], [-11.9, 1.99, 14.37], [-13.75, 0.0, 16.54], [-11.92, 1.99, 17.07], [-13.71, 1.99, 18.66], [-11.89, 0.0, 19.28], [-8.6, 2.0, 31.43], [-10.07, 0.01, 31.58], [-8.6, 0.01, 29.48], [-10.07, 2.0, 29.53], [-8.6, 2.0, 27.53], [-10.07, 0.0, 27.52], [-8.59, 0.0, 25.55], [-10.07, 2.0, 25.54], [-8.61, 2.0, 23.53], [-10.07, 0.0, 23.62], [-8.63, 0.0, 21.75], [-10.07, 2.0, 21.3], [-11.53, 2.0, 31.43], [-13.0, 0.01, 31.58], [-11.53, 0.01, 29.48], [-13.0, 2.0, 29.53], [-11.53, 2.0, 27.53], [-13.0, 0.0, 27.52], [-11.54, 0.0, 25.55], [-13.0, 2.0, 25.53], [-11.52, 2.0, 23.53], [-13.0, 0.0, 23.58], [-11.51, 0.01, 21.75], [-13.0, 2.0, 21.38], [-14.46, 2.0, 31.43], [-1.28, 0.01, 31.58], [-14.46, 0.01, 29.48], [-1.28, 2.0, 29.53], [-14.46, 2.0, 27.53], [-1.28, 0.0, 27.52], [-14.47, 0.0, 25.53], [-1.28, 2.0, 25.52], [-14.44, 2.0, 23.53], [-1.3, 0.0, 23.53], [-14.45, 0.0, 21.66], [-1.27, 2.0, 21.47], [-2.74, 2.0, 31.43], [-4.21, 0.01, 31.58], [-2.74, 0.01, 29.48], [-4.21, 2.0, 29.53], [-2.74, 2.0, 27.53], [-4.21, 0.0, 27.52], [-2.74, 0.0, 25.53], [-4.21, 2.0, 25.52], [-2.74, 2.0, 23.53], [-4.19, 0.0, 23.53], [-2.75, 0.0, 21.56], [-4.22, 2.0, 21.47], [-5.67, 2.0, 31.43], [-7.14, 0.01, 31.58], [-5.67, 0.01, 29.48], [-7.14, 2.0, 29.53], [-5.67, 2.0, 27.53], [-7.14, 0.0, 27.52], [-5.66, 0.0, 25.53], [-7.14, 2.0, 25.54], [-5.69, 2.0, 23.53], [-7.13, 0.0, 23.58], [-5.68, 0.0, 21.66], [-7.14, 2.0, 21.37]], "relaxed_positions_A": [[-10.08, 0.0, 6.82], [-8.25, 2.0, 7.27], [-10.08, 1.99, 8.86], [-8.25, 0.0, 9.46], [-10.07, 1.99, 11.62], [-8.24, 0.0, 12.2], [-10.07, 0.0, 13.79], [-8.24, 1.99, 14.37], [-10.07, 0.0, 16.53], [-8.23, 1.99, 17.09], [-10.07, 1.99, 18.61], [-8.26, 0.0, 19.29], [-6.42, 0.0, 6.82], [-4.58, 2.0, 7.27], [-6.42, 1.99, 8.86], [-4.58, 0.0, 9.46], [-6.41, 1.99, 11.62], [-4.58, 0.0, 12.2], [-6.41, 0.0, 13.79], [-4.58, 1.99, 14.37], [-6.4, 0.0, 16.56], [-4.56, 1.99, 17.15], [-6.45, 1.99, 18.69], [-4.62, 0.0, 19.29], [-2.75, 0.0, 6.82], [-0.92, 2.0, 7.27], [-2.75, 1.99, 8.86], [-0.92, 0.0, 9.46], [-2.75, 1.99, 11.62], [-0.92, 0.0, 12.2], [-2.75, 0.0, 13.79], [-0.92, 1.99, 14.37], [-2.75, 0.0, 16.62], [-0.93, 1.99, 17.15], [-2.75, 1.99, 18.9], [-0.87, 3.99, 19.29], [-13.74, 0.0, 6.82], [-11.91, 2.0, 7.27], [-13.74, 1.99, 8.86], [-11.91, 0.0, 9.46], [-13.74, 1.99, 11.62], [-11.9, 0.0, 12.2], [-13.74, 0.0, 13.79], [-11.9, 1.99, 14.37], [-13.75, 0.0, 16.56], [-11.91, 1.99, 17.09], [-13.69, 1.99, 18.69], [-11.88, 0.0, 19.29], [-8.6, 2.0, 31.52], [-10.07, 0.01, 31.67], [-8.6, 0.0, 29.57], [-10.07, 2.0, 29.62], [-8.6, 2.0, 27.62], [-10.07, 0.0, 27.61], [-8.6, 0.0, 25.59], [-10.07, 2.0, 25.61], [-8.61, 2.0, 23.57], [-10.07, 0.0, 23.65], [-8.61, 0.0, 21.78], [-10.07, 2.0, 21.33], [-11.53, 2.0, 31.52], [-13.0, 0.01, 31.67], [-11.53, 0.0, 29.57], [-13.0, 2.0, 29.62], [-11.53, 2.0, 27.62], [-13.0, 0.0, 27.61], [-11.53, 0.0, 25.59], [-12.99, 2.0, 25.61], [-11.52, 2.0, 23.57], [-13.0, 0.0, 23.63], [-11.52, 0.0, 21.78], [-13.03, 2.0, 21.41], [-14.46, 2.0, 31.52], [-1.28, 0.01, 31.67], [-14.46, 0.0, 29.57], [-1.28, 2.0, 29.62], [-14.46, 2.0, 27.62], [-1.28, 0.0, 27.61], [-14.46, 0.0, 25.59], [-1.27, 2.0, 25.6], [-14.45, 2.0, 23.6], [-1.28, 0.0, 23.62], [-14.47, 0.0, 21.74], [-1.29, 2.0, 21.51], [-2.74, 2.0, 31.52], [-4.21, 0.01, 31.67], [-2.74, 0.0, 29.57], [-4.21, 2.0, 29.62], [-2.74, 2.0, 27.62], [-4.21, 0.0, 27.61], [-2.74, 0.0, 25.58], [-4.21, 2.0, 25.6], [-2.74, 2.0, 23.6], [-4.2, 0.0, 23.62], [-2.74, 0.0, 21.71], [-4.19, 2.0, 21.51], [-5.67, 2.0, 31.52], [-7.14, 0.01, 31.67], [-5.67, 0.0, 29.57], [-7.14, 2.0, 29.62], [-5.67, 2.0, 27.62], [-7.14, 0.0, 27.61], [-5.68, 0.0, 25.59], [-7.15, 2.0, 25.61], [-5.69, 2.0, 23.6], [-7.14, 0.0, 23.63], [-5.67, 0.0, 21.74], [-7.11, 2.0, 21.41]], "largest_force_eV_per_A": 0.012}, "run_times": ["structure search with the learned potential PET-MAD and D3 (108 atoms): 210 s on 16 vCPUs (AMD EPYC).", "r²SCAN+rVV10 relaxation of a slab in our DFT code, 3 runs (48 to 108 atoms): 90 to 377 s each on 16 vCPUs (Intel Xeon).", "r²SCAN+rVV10 single point of a slab in our DFT code, 3 runs (48 to 108 atoms): 36 to 232 s each on 16 vCPUs (Intel Xeon)."]}